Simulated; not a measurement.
{"formula": "Cs2UO2Se2", "space_group": "C2/m", "property": "spin–orbit splittings at the band edges", "method": {"name": "r²SCAN with spin–orbit coupling", "program": "dft", "known_error": "In our tests on 11 semiconductors with no atom heavier than tellurium, r²SCAN's split-off energies were typically 5% under the measured ones (in Carrier and Wei, arXiv:cond-mat/0403409), while its gaps are usually too narrow, and its spin splittings have had only one test against measurement (Sakano et al., arXiv:1205.3005)."}, "notes": ["The bands, and so the gap, were made self-consistent with spin–orbit coupling, with no atom moved.", "The crystal has an inversion, which with time reversal keeps every level twofold, so no band's spins are split.", "Coordinates of k are in the reciprocal axes of the conventional cell.", "The remaining notes are on the crystal's structure and ground state.", "The gap in r²SCAN+rVV10 is typically 20 to 30% too narrow, by our tests.", "With spin–orbit coupling a gap in r²SCAN+rVV10 is usually too narrow, so it needn't be nearer the real one than the gap without."], "values": {"r²SCAN_gap_without_the_coupling_eV": 1.42, "r²SCAN_gap_with_the_coupling_eV": 1.11, "valence_top_at": "zone-boundary point k = (0, 0, 0.5)", "conduction_bottom_at": "zone-boundary point k = (0.5, 0.5, 0)", "valence_spin_splitting_meV": 0, "valence_spin_splitting_coefficient_α_eV_Å": 0, "conduction_spin_splitting_meV": 0, "conduction_spin_splitting_coefficient_α_eV_Å": 0}, "structure": {"cell": {"a": 13.687, "b": 4.272, "c": 8.036, "beta": 119.86}, "sites": [["Cs", "4i", 0.1784, 0, 0.7001], ["U", "2a", 0, 0, 0], ["O", "4i", 0.1475, 0, 0.0634], ["Se", "4i", 0.4581, 0, 0.7366]], "relaxed_in": "r²SCAN+rVV10", "starting_structure": "a guess, made by putting other elements into another crystal's structure, and relaxing or resizing it with learned potentials"}, "ground_state": {"method": "r²SCAN+rVV10", "program": "dft", "energy_above_hull_meV_per_atom": 0, "magnetic_order": "none"}, "notes_on_the_results": {"notes": ["Without the coupling, the conduction edge at the zone-boundary point k = (0.5, 0.5, −0.5) has three levels within 126 meV. With it, the second pair of levels there lies 450 meV higher than the first, and the third 850 meV higher. The closest fit to one threefold level has a split-off energy of 644 meV. That doesn't count as a value, since they may be unrelated f levels of U.", "Without the coupling, the valence edge isn't a threefold level that lies clear of the other bands, so it gets no split-off energy."]}, "run_times": {"this_property": ["r²SCAN single point, 2 runs (7 atoms): 14 s (48 k-points) and 22 s (200 k-points) on 4 vCPUs (Intel Xeon).", "r²SCAN single point with band energies, 3 runs (7 atoms, 48 k-points): from 6 s (bands at 11 k-points) to 22 s (bands at 107 k-points) on 4 vCPUs, summing to 37 s.", "r²SCAN+SOC single point with band energies (7 atoms, 48 k-points, with a search for the band edges over many further k-points): 8 s on 16 vCPUs (AMD EPYC).", "Together these used 7.0 vCPU-minutes."]}}